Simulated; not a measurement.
{"formula": "SrCaSn2S4", "space_group": "P2/m", "property": "relaxed structure and formation energy", "method": {"name": "r²SCAN+rVV10", "program": "dft", "known_error": "On compounds with a large volume per atom in our tests, it missed measured formation enthalpies by 0.06 eV per atom and volumes by 1.7% on average. Its competing phases and elements may have used one too. Put on one zero, their energies agreed within 0.13 meV per atom in nine of ten, but about one magnetic run in fifty ended in another state."}, "notes": ["A learned potential took the relaxation's first steps, and DFT finished it. No distortion of lower symmetry was looked for, except any that an order of spins or orbitals brings, so the crystal may be unstable against one.", "The values with spin–orbit coupling rest on a further run, with no atom moved. All the others leave it out.", "The hull is built from a list of measured and predicted phases of these elements, in the same method. Most of those were relaxed by a learned potential and then loosely by DFT, which in a few left the potential's cell as it was.", "A label such as Sn1 counts that element's sites, in the structure's order.", "Our list of phases has no other structure of this formula, so none was compared.", "The gap in r²SCAN+rVV10 is typically 20 to 30% too narrow, by our tests."], "structure": {"cell": {"a": 7.148, "b": 4.126, "c": 7.2, "beta": 109.29}, "sites": [["Sr", "1a", 0, 0, 0], ["Ca", "1e", 0.5, 0.5, 0], ["Sn", "1f", 0, 0.5, 0.5], ["Sn", "1g", 0.5, 0, 0.5], ["S", "2m", 0.259, 0, 0.7557], ["S", "2n", 0.257, 0.5, 0.2484]], "relaxed_in": "r²SCAN+rVV10", "before_relaxation": {"source": "a calculated one from the Alexandria database", "space_group": "P2/m", "cell": {"a": 7.211, "b": 4.164, "c": 7.256, "beta": 109.32}, "sites": [["Sr", "1a", 0, 0, 0], ["Ca", "1e", 0.5, 0.5, 0], ["Sn", "1f", 0, 0.5, 0.5], ["Sn", "1g", 0.5, 0, 0.5], ["S", "2m", 0.2589, 0, 0.756], ["S", "2n", 0.2567, 0.5, 0.2479]]}}, "values": {"formation_energy_eV_per_atom": -1.403, "energy_above_hull_meV_per_atom": 105, "cohesive_energy_eV_per_atom": 4.33, "band_gap_eV": 1.43, "gap_is_direct": true, "least_direct_gap_eV": 1.43, "density_g_per_cm3": 4.09, "volume_Å3_per_atom": 25.05, "magnetic_order": "none", "formation_energy_with_spin_orbit_eV_per_atom": -1.396, "band_gap_with_spin_orbit_eV": 1.39, "least_direct_gap_with_spin_orbit_eV": 1.39, "dimensions_of_bonding": 3, "is_polar": false, "nearest_neighbours_Å": {"Ca–S": 2.88, "Sn–S": 2.91, "Sr–S": 2.94}, "neighbours": {"Sr": "6 S (4 at 2.94 and 2 at 2.95 Å) [SrS₆ octahedron]", "Ca": "6 S at 2.88 Å [CaS₆ octahedron]", "Sn1": "6 S (4 at 2.97 and 2 at 2.98 Å) [SnS₆ octahedron]", "Sn2": "6 S at 2.91 Å [SnS₆ octahedron]", "S1": "2 Ca at 2.88 Å, 3 Sn (1 at 2.91 and 2 at 2.97 Å) and 1 Sr at 2.95 Å", "S2": "1 Ca at 2.88 Å, 3 Sn (2 at 2.91 and 1 at 2.98 Å) and 2 Sr at 2.94 Å"}, "lowest_mixture_of_other_formulas": [{"formula": "SrSnS2", "space_group": "P2_1/c", "share_of_atoms": 0.5, "formation_energy_eV_per_atom": -1.512, "structure_is_by_analogy": true}, {"formula": "CaS", "space_group": "Fm-3m", "share_of_atoms": 0.25, "formation_energy_eV_per_atom": -2.485, "structure_is_from": "the Materials Project"}, {"formula": "SnS", "space_group": "Pnma", "share_of_atoms": 0.25, "formation_energy_eV_per_atom": -0.522, "structure_is_from": "the Materials Project"}], "energy_above_that_mixture_meV_per_atom": 105}, "notes_on_the_results": {"notes": ["Through its 6 S, Sr shares edges with 2 Sr, 4 Ca and 6 Sn, and corners with 6 Sn. Through its 6 S, Ca shares edges with 4 Sr, 2 Ca and 6 Sn, and corners with 6 Sn. Through its 6 S, Sn1 shares edges with 4 Sr, 2 Ca and 6 Sn, and corners with 6 Ca. Through its 6 S, Sn2 shares edges with 2 Sr, 4 Ca and 6 Sn, and corners with 6 Sr.", "The formation energy is relative to fcc Sr (ferromagnetic in r²SCAN+rVV10, unlike the real metal; the moments lower that metal by about 8 meV per Sr atom), fcc Ca, grey Sn and orthorhombic S₈.", "No moments survive from a start with parallel spins.", "The band gap is direct, at the zone-boundary point k = (0, 0, 0.5). Here k is in the reciprocal axes of the conventional cell."]}, "run_times": {"relaxation_and_ground_state": ["The learned potential PET-MAD, first guess at the structure, which DFT may not use (8 atoms): 13 s on 4 vCPUs (AMD EPYC).", "r²SCAN+rVV10 single point, 2 runs (8 atoms): 9 s (32 k-points) and 11 s (54 k-points, spin-polarised) on 4 vCPUs (AMD EPYC).", "r²SCAN+rVV10 relaxation (8 atoms, 54 k-points, 5 steps): 11 s on 4 vCPUs (AMD EPYC).", "r²SCAN+rVV10 relaxation (8 atoms, 210 k-points, 3 steps): 10 s on 16 vCPUs (AMD EPYC).", "r²SCAN+rVV10 single point with band energies (8 atoms, 54 k-points, bands at 116 k-points): 9 s on 16 vCPUs (AMD EPYC).", "r²SCAN+rVV10 single point with band energies (8 atoms, 54 k-points, bands at 18 k-points): 12 s on 4 vCPUs (AMD EPYC).", "r²SCAN+rVV10+SOC single point with band energies (8 atoms, 32 k-points, bands at 12 k-points): 8 s on 16 vCPUs (AMD EPYC).", "Together these used 11 vCPU-minutes."]}}